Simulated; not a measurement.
{"formula": "Y2NiIr2", "space_group": "C2/c", "property": "orbital make-up of the electronic states", "method": {"name": "r²SCAN, with Löwdin's projections of the states", "program": "our DFT code", "known_error": "In our tests on 61 crystals, our DFT code and VASP agreed within 0.05 eV on a centre and 1 point on a share nine times in ten, but another choice of orbitals often changes a share by 10 to 60% of itself, and typically moves a centre by 0.1 eV, or by 0.3 for an early metal's d and 0.7 for a metal's p."}, "notes": ["Our DFT code projects the states on free atoms' orbitals, made orthogonal by Löwdin's method, and our own script averages over energy, so counts and shares are approximate.", "A shell's centre is the mean energy of the middle 80% of its filled states, over all its element's atoms, and its marks are the means around their 10% and 90% points. Its count includes its share of the bonds, so a formally empty shell has one too.", "Energies are from the Fermi level, and states are counted down to −12 eV, or −17 for Y 4d. A shell may have gaps between its marks, so its centre is a mean and needn't be a level. Weight in a distant band can pull a mark far out, and the centre too.", "Densities of states are of both spins, and are converged to about 5%, except beside narrow peaks and in dips. Those at the Fermi level are averaged over about 0.1 eV, so beside a steep edge they take in its tail.", "The rest of the states lies in shells that aren't named, such as most elements' outer s, or in no orbital, as between the atoms. Most metals' empty p shells aren't projected on, so their neighbours' counts and shares take in part of that weight.", "The d shell of Y is wide enough to take in part of the neighbours' states, so its weight in the filled states and at the Fermi level can be too high.", "These states are calculated without spin–orbit coupling, which would split Ir 5d."], "values": {"filled_shells": {"Y 4d": {"electrons_per_atom": 2.0, "centre_eV": -2.65, "lower_mark_eV": -4.6, "upper_mark_eV": -0.5}, "Ni 3d": {"electrons_per_atom": 8.8, "centre_eV": -1.56, "lower_mark_eV": -3.4, "upper_mark_eV": -0.5}, "Ir 5d": {"electrons_per_atom": 8.1, "centre_eV": -2.77, "lower_mark_eV": -4.3, "upper_mark_eV": -0.7}}, "states_at_the_fermi_level_per_eV_per_atom": 0.68, "mean_states_per_eV_per_atom_in_ranges_from_the_fermi_level": {"−1.5 to 0 eV": 1.33, "−0.3 to 0 eV": 0.81, "0 to 0.3 eV": 0.65, "0 to 1.5 eV": 0.74}, "shares_at_the_fermi_level_percent": {"Ir 5d": 40, "Ni 3d": 24, "Y 4d": 22, "the rest": 14}, "states_at_the_fermi_level_per_eV_per_atom_of_its_element": {"Y 4d": 0.38, "Ni 3d": 0.81, "Ir 5d": 0.68}}, "structure": {"cell": {"a": 9.45, "b": 5.348, "c": 7.846, "beta": 104.81}, "sites": [["Y", "8f", 0.1485, 0.139, 0.1514], ["Ni", "4e", 0, 0.6439, 0.25], ["Ir", "8f", 0.1307, 0.3678, 0.504]], "relaxed_in": "r²SCAN", "starting_structure": "a calculated one from the Alexandria database"}, "ground_state": {"method": "r²SCAN", "program": "our DFT code", "energy_above_hull_meV_per_atom": 86, "magnetic_order": "none"}, "notes_on_the_results": {"notes": ["Within 1.5 eV of the Fermi level the density of states, per eV and atom and averaged over about 0.1 eV, is highest (1.79) at −0.50 eV. Within 1.5 eV of the Fermi level it is lowest (0.51) at +0.30 eV."]}, "run_times": {"this_property": ["Our DFT code, r²SCAN single point with density of states (10 atoms, 320 k-points, 2,025-point k-mesh for the density of states): 86 s on 16 vCPUs (Intel Xeon)."]}}